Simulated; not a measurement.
{"material": "amorphous Y₀.₉Ti₀.₁O₁.₅₅ on GaN", "family": "amorphous insulators on GaN and silicon carbide", "design": {"channel": "GaN", "host": "Y", "guest": "Ti", "share": 0.1, "nitrogen": 0}, "what": "one periodic stack of amorphous Y₀.₉Ti₀.₁O₁.₅₅ and GaN(0001), with two interfaces", "formula": "Ga120Ti4Y36H18N120O71", "method": "Quenched from the melt with the learned potential PET-MAD, and partly relaxed in r²SCAN with the channel's inner planes held. The barriers use this stack's line-up, HSE06 edges for the channel, and dielectric-dependent PBE0 edges for the vibrating glass. The channel is two mirrored halves, whose backs are capped with hydrogen and face each other across a gap.", "check_against_measurements": {"summary": "Barriers for holes were compared with 18 photoemission values from three groups, mostly of simple oxides on GaN. A change of insulator within one group's values was 0.63 eV off, against 1.03 eV for predicting no change, but among the metal oxides alone it was hardly better than predicting no change. Barriers for electrons failed the same check (1.6 eV off, no better than no change), and oxynitrides, the interface's own dipole and the other properties are unchecked.", "properties": {"barrier for holes": {"bar": "missed, with an error in a change of 0.63 eV, where 0.5 was allowed and predicting no change gives 1.03", "least_change_taken_as_resolved": "0.65 eV"}}, "failed": {"barrier for electrons": "an error in a change of 1.63 eV, against a bar of 0.50 and 1.60 for predicting no change"}}, "known_limit": "Against 12 measured cases on GaN and SiC, ten of this method's conduction edges were within about 0.8 eV, as often high as low. MgO's was about 3 eV too low, and that of an oxide of Al and Ti 1.5 eV too high. So a change in the barrier for electrons between insulators was no better than predicting none.", "caveats": ["By our own rule, a cell is partly crystallised if its cations' strongest Bragg peak is over half a perfect crystal's. Glassy ones have 0.15 to 0.4 of it, and some lie between.", "The hybrid's gaps of these glasses can miss those of real films by about 2 eV either way. Silica's is 9.9 eV against a measured 8.9 (Afanas'ev and Stesmans, 2000), and MgO's barriers on GaN are 2.3 eV for holes and 0.1 for electrons, against a measured 1.2 and 2.8 (Supardan and colleagues, 2019)."], "quench_ps": 13.8, "partly_crystallised": false, "strongest_bragg_peak_of_the_cations": 0.278, "barriers_ev": {"electrons": 1.18, "holes": 1.409}, "r2scan_gap_at_one_k_point_ev": 2.295, "largest_force_left_ev_angstrom": 0.13, "structure_from_learned_potential": {"lattice_angstrom": [[9.567, 5.524, 0.0], [-9.567, 5.524, 0.0], [0.0, 0.0, 45.609]], "sites_fractional": [["Ga", 0.9983, 0.502, 0.6131], ["Ga", 0.1627, 0.8332, 0.6163], ["Ga", 0.997, 0.004, 0.6148], ["Ga", 0.1638, 0.3359, 0.6156], ["Ga", 0.3286, 0.6687, 0.6167], ["Ga", 0.3325, 0.1687, 0.6153], ["Ga", 0.5019, 0.5064, 0.6165], ["Ga", 0.6642, 0.8361, 0.6143], ["Ga", 0.4947, 0.9972, 0.6175], ["Ga", 0.6592, 0.3244, 0.6167], ["Ga", 0.8304, 0.6672, 0.6137], ["Ga", 0.8316, 0.168, 0.6144], ["N", 0.1656, 0.67, 0.6008], ["N", 0.3312, 0.0007, 0.6019], ["N", 0.165, 0.1696, 0.6014], ["N", 0.3317, 0.5027, 0.6022], ["N", 0.495, 0.8328, 0.6016], ["N", 0.4996, 0.3367, 0.6021], ["N", 0.665, 0.669, 0.6005], ["N", 0.8315, 0.0015, 0.6004], ["N", 0.6608, 0.1619, 0.6013], ["N", 0.826, 0.4958, 0.6014], ["N", 0.9982, 0.8361, 0.6013], ["N", 0.9991, 0.3348, 0.6005], ["Ga", 0.1674, 0.6678, 0.5583], ["Ga", 0.3335, 1.0, 0.5589], ["Ga", 0.1667, 0.1672, 0.5585], ["Ga", 0.3333, 0.5007, 0.559], ["Ga", 0.499, 0.8334, 0.5588], ["Ga", 0.5004, 0.3342, 0.5589], ["Ga", 0.666, 0.6667, 0.5581], ["Ga", 0.8332, 0.0, 0.558], ["Ga", 0.6653, 0.1657, 0.5587], ["Ga", 0.8317, 0.4988, 0.5584], ["Ga", 0.0004, 0.834, 0.5584], ["Ga", 0.0002, 0.3332, 0.558], ["N", 0.0, 0.5, 0.5442], ["N", 0.1667, 0.8333, 0.5442], ["N", 0.0, 0.0, 0.5442], ["N", 0.1667, 0.3333, 0.5442], ["N", 0.3333, 0.6667, 0.5442], ["N", 0.3333, 0.1667, 0.5442], ["N", 0.5, 0.5, 0.5442], ["N", 0.6667, 0.8333, 0.5442], ["N", 0.5, 0.0, 0.5442], ["N", 0.6667, 0.3333, 0.5442], ["N", 0.8333, 0.6667, 0.5442], ["N", 0.8333, 0.1667, 0.5442], ["Ga", 0.0, 0.5, 0.5013], ["Ga", 0.1667, 0.8333, 0.5013], ["Ga", 0.0, 0.0, 0.5013], ["Ga", 0.1667, 0.3333, 0.5013], ["Ga", 0.3333, 0.6667, 0.5013], ["Ga", 0.3333, 0.1667, 0.5013], ["Ga", 0.5, 0.5, 0.5013], ["Ga", 0.6667, 0.8333, 0.5013], ["Ga", 0.5, 0.0, 0.5013], ["Ga", 0.6667, 0.3333, 0.5013], ["Ga", 0.8333, 0.6667, 0.5013], ["Ga", 0.8333, 0.1667, 0.5013], ["N", 0.1667, 0.6667, 0.4873], ["N", 0.3333, 1.0, 0.4873], ["N", 0.1667, 0.1667, 0.4873], ["N", 0.3333, 0.5, 0.4873], ["N", 0.5, 0.8333, 0.4873], ["N", 0.5, 0.3333, 0.4873], ["N", 0.6667, 0.6667, 0.4873], ["N", 0.8333, 1.0, 0.4873], ["N", 0.6667, 0.1667, 0.4873], ["N", 0.8333, 0.5, 0.4873], ["N", 0.0, 0.8333, 0.4873], ["N", 1.0, 0.3333, 0.4873], ["Ga", 0.1667, 0.6667, 0.4443], ["Ga", 0.3333, 1.0, 0.4443], ["Ga", 0.1667, 0.1667, 0.4443], ["Ga", 0.3333, 0.5, 0.4443], ["Ga", 0.5, 0.8333, 0.4443], ["Ga", 0.5, 0.3333, 0.4443], ["Ga", 0.6667, 0.6667, 0.4443], ["Ga", 0.8333, 1.0, 0.4443], ["Ga", 0.6667, 0.1667, 0.4443], ["Ga", 0.8333, 0.5, 0.4443], ["Ga", 0.0, 0.8333, 0.4443], ["Ga", 1.0, 0.3333, 0.4443], ["N", 0.0, 0.5, 0.4303], ["N", 0.1667, 0.8333, 0.4303], ["N", 0.0, 0.0, 0.4303], ["N", 0.1667, 0.3333, 0.4303], ["N", 0.3333, 0.6667, 0.4303], ["N", 0.3333, 0.1667, 0.4303], ["N", 0.5, 0.5, 0.4303], ["N", 0.6667, 0.8333, 0.4303], ["N", 0.5, 0.0, 0.4303], ["N", 0.6667, 0.3333, 0.4303], ["N", 0.8333, 0.6667, 0.4303], ["N", 0.8333, 0.1667, 0.4303], ["Ga", 0.0, 0.5, 0.3874], ["Ga", 0.1667, 0.8333, 0.3874], ["Ga", 0.0, 0.0, 0.3874], ["Ga", 0.1667, 0.3333, 0.3874], ["Ga", 0.3333, 0.6667, 0.3874], ["Ga", 0.3333, 0.1667, 0.3874], ["Ga", 0.5, 0.5, 0.3874], ["Ga", 0.6667, 0.8333, 0.3874], ["Ga", 0.5, 0.0, 0.3874], ["Ga", 0.6667, 0.3333, 0.3874], ["Ga", 0.8333, 0.6667, 0.3874], ["Ga", 0.8333, 0.1667, 0.3874], ["N", 0.1667, 0.6667, 0.3734], ["N", 0.3333, 1.0, 0.3734], ["N", 0.1667, 0.1667, 0.3734], ["N", 0.3333, 0.5, 0.3734], ["N", 0.5, 0.8333, 0.3734], ["N", 0.5, 0.3333, 0.3734], ["N", 0.6667, 0.6667, 0.3734], ["N", 0.8333, 1.0, 0.3734], ["N", 0.6667, 0.1667, 0.3734], ["N", 0.8333, 0.5, 0.3734], ["N", 0.0, 0.8333, 0.3734], ["N", 1.0, 0.3333, 0.3734], ["H", 0.3333, 1.0, 0.351], ["H", 0.1667, 0.1667, 0.351], ["H", 0.3333, 0.5, 0.351], ["H", 0.5, 0.8333, 0.351], ["H", 0.6667, 0.6667, 0.351], ["H", 0.6667, 0.1667, 0.351], ["H", 0.8333, 0.5, 0.351], ["H", 0.0, 0.8333, 0.351], ["H", 1.0, 0.3333, 0.351], ["Ga", 0.9936, 0.4972, 0.0026], ["Ga", 0.1607, 0.8282, 0.0002], ["Ga", 0.0048, 0.0022, 0.0], ["Ga", 0.1705, 0.3323, 0.0012], ["Ga", 0.3331, 0.667, 0.0011], ["Ga", 0.3361, 0.1609, 0.9992], ["Ga", 0.4988, 0.5066, 0.0001], ["Ga", 0.6789, 0.8381, 0.9999], ["Ga", 0.5041, 0.9985, 0.9986], ["Ga", 0.6644, 0.3338, 0.9984], ["Ga", 0.8305, 0.6655, 0.0027], ["Ga", 0.8382, 0.1645, 0.9972], ["N", 0.1638, 0.6641, 0.0145], ["N", 0.3337, 0.9924, 0.0135], ["N", 0.1715, 0.1657, 0.0143], ["N", 0.3325, 0.5014, 0.0152], ["N", 0.5058, 0.8332, 0.013], ["N", 0.4985, 0.3349, 0.0128], ["N", 0.667, 0.6689, 0.0152], ["N", 0.84, 0.0044, 0.0144], ["N", 0.6703, 0.1679, 0.0122], ["N", 0.8281, 0.4964, 0.0152], ["N", 0.9991, 0.834, 0.0145], ["N", 0.0, 0.3317, 0.0133], ["Ga", 0.1667, 0.6668, 0.0573], ["Ga", 0.3337, 0.999, 0.0565], ["Ga", 0.1676, 0.1663, 0.0569], ["Ga", 0.3335, 0.5002, 0.0574], ["Ga", 0.5013, 0.8338, 0.0564], ["Ga", 0.4999, 0.3336, 0.0561], ["Ga", 0.6663, 0.6671, 0.0574], ["Ga", 0.8343, 0.001, 0.0569], ["Ga", 0.6677, 0.1671, 0.0558], ["Ga", 0.8319, 0.4988, 0.0576], ["Ga", 0.0003, 0.834, 0.0572], ["Ga", 0.9995, 0.3321, 0.0566], ["N", 0.0, 0.5, 0.071], ["N", 0.1667, 0.8333, 0.071], ["N", 0.0, 0.0, 0.071], ["N", 0.1667, 0.3333, 0.071], ["N", 0.3333, 0.6667, 0.071], ["N", 0.3333, 0.1667, 0.071], ["N", 0.5, 0.5, 0.071], ["N", 0.6667, 0.8333, 0.071], ["N", 0.5, 0.0, 0.071], ["N", 0.6667, 0.3333, 0.071], ["N", 0.8333, 0.6667, 0.071], ["N", 0.8333, 0.1667, 0.071], ["Ga", 0.0, 0.5, 0.1139], ["Ga", 0.1667, 0.8333, 0.1139], ["Ga", 0.0, 0.0, 0.1139], ["Ga", 0.1667, 0.3333, 0.1139], ["Ga", 0.3333, 0.6667, 0.1139], ["Ga", 0.3333, 0.1667, 0.1139], ["Ga", 0.5, 0.5, 0.1139], ["Ga", 0.6667, 0.8333, 0.1139], ["Ga", 0.5, 0.0, 0.1139], ["Ga", 0.6667, 0.3333, 0.1139], ["Ga", 0.8333, 0.6667, 0.1139], ["Ga", 0.8333, 0.1667, 0.1139], ["N", 0.1667, 0.6667, 0.1279], ["N", 0.3333, 1.0, 0.1279], ["N", 0.1667, 0.1667, 0.1279], ["N", 0.3333, 0.5, 0.1279], ["N", 0.5, 0.8333, 0.1279], ["N", 0.5, 0.3333, 0.1279], ["N", 0.6667, 0.6667, 0.1279], ["N", 0.8333, 1.0, 0.1279], ["N", 0.6667, 0.1667, 0.1279], ["N", 0.8333, 0.5, 0.1279], ["N", 0.0, 0.8333, 0.1279], ["N", 1.0, 0.3333, 0.1279], ["Ga", 0.1667, 0.6667, 0.1708], ["Ga", 0.3333, 1.0, 0.1708], ["Ga", 0.1667, 0.1667, 0.1708], ["Ga", 0.3333, 0.5, 0.1708], ["Ga", 0.5, 0.8333, 0.1708], ["Ga", 0.5, 0.3333, 0.1708], ["Ga", 0.6667, 0.6667, 0.1708], ["Ga", 0.8333, 1.0, 0.1708], ["Ga", 0.6667, 0.1667, 0.1708], ["Ga", 0.8333, 0.5, 0.1708], ["Ga", 0.0, 0.8333, 0.1708], ["Ga", 1.0, 0.3333, 0.1708], ["N", 0.0, 0.5, 0.1849], ["N", 0.1667, 0.8333, 0.1849], ["N", 0.0, 0.0, 0.1849], ["N", 0.1667, 0.3333, 0.1849], ["N", 0.3333, 0.6667, 0.1849], ["N", 0.3333, 0.1667, 0.1849], ["N", 0.5, 0.5, 0.1849], ["N", 0.6667, 0.8333, 0.1849], ["N", 0.5, 0.0, 0.1849], ["N", 0.6667, 0.3333, 0.1849], ["N", 0.8333, 0.6667, 0.1849], ["N", 0.8333, 0.1667, 0.1849], ["Ga", 0.0, 0.5, 0.2278], ["Ga", 0.1667, 0.8333, 0.2278], ["Ga", 0.0, 0.0, 0.2278], ["Ga", 0.1667, 0.3333, 0.2278], ["Ga", 0.3333, 0.6667, 0.2278], ["Ga", 0.3333, 0.1667, 0.2278], ["Ga", 0.5, 0.5, 0.2278], ["Ga", 0.6667, 0.8333, 0.2278], ["Ga", 0.5, 0.0, 0.2278], ["Ga", 0.6667, 0.3333, 0.2278], ["Ga", 0.8333, 0.6667, 0.2278], ["Ga", 0.8333, 0.1667, 0.2278], ["N", 0.1667, 0.6667, 0.2418], ["N", 0.3333, 1.0, 0.2418], ["N", 0.1667, 0.1667, 0.2418], ["N", 0.3333, 0.5, 0.2418], ["N", 0.5, 0.8333, 0.2418], ["N", 0.5, 0.3333, 0.2418], ["N", 0.6667, 0.6667, 0.2418], ["N", 0.8333, 1.0, 0.2418], ["N", 0.6667, 0.1667, 0.2418], ["N", 0.8333, 0.5, 0.2418], ["N", 0.0, 0.8333, 0.2418], ["N", 1.0, 0.3333, 0.2418], ["H", 0.3333, 1.0, 0.2642], ["H", 0.1667, 0.1667, 0.2642], ["H", 0.3333, 0.5, 0.2642], ["H", 0.5, 0.8333, 0.2642], ["H", 0.6667, 0.6667, 0.2642], ["H", 0.6667, 0.1667, 0.2642], ["H", 0.8333, 0.5, 0.2642], ["H", 0.0, 0.8333, 0.2642], ["H", 1.0, 0.3333, 0.2642], ["O", 0.8265, 0.6638, 0.6543], ["O", 0.5146, 0.9987, 0.9578], ["Y", 0.5024, 0.699, 0.6844], ["Y", 0.4038, 0.161, 0.8716], ["Y", 0.8212, 0.4885, 0.6751], ["O", 0.3285, 0.5118, 0.7086], ["Y", 0.6262, 0.5536, 0.7463], ["O", 0.0159, 0.0208, 0.959], ["Y", 0.8443, 0.0571, 0.8122], ["Ti", 0.8797, 0.9921, 0.9331], ["Y", 0.7208, 0.7641, 0.871], ["Y", 0.1655, 0.0114, 0.681], ["O", 0.2245, 0.4588, 0.8978], ["O", 0.4856, 0.6007, 0.771], ["O", 0.5936, 0.5834, 0.8374], ["O", 0.3592, 0.7675, 0.7861], ["O", 0.8029, 0.528, 0.7216], ["Y", 0.813, 0.9108, 0.7467], ["O", 0.7544, 0.8519, 0.8272], ["O", 0.7969, 0.0145, 0.707], ["O", 0.183, 0.3399, 0.9612], ["O", 0.3279, 0.1248, 0.9598], ["O", 0.643, 0.1714, 0.7313], ["O", 0.8576, 0.3302, 0.8831], ["Y", 0.3052, 0.6042, 0.7507], ["O", 0.531, 0.0878, 0.8968], ["O", 0.9303, 0.3453, 0.7063], ["O", 0.9177, 0.2815, 0.8251], ["O", 0.8386, 0.1727, 0.6541], ["O", 0.1628, 0.8431, 0.6566], ["O", 0.886, 0.8723, 0.9062], ["O", 0.6551, 0.3315, 0.9574], ["O", 0.9936, 0.0829, 0.7755], ["O", 0.4889, 0.9853, 0.6585], ["Ti", 0.5664, 0.952, 0.8787], ["O", 0.6881, 0.9429, 0.9032], ["O", 0.6597, 0.3007, 0.6577], ["Ti", 0.9614, 0.6412, 0.9416], ["O", 0.1559, 0.4321, 0.778], ["O", 0.6649, 0.8369, 0.6544], ["O", 0.1231, 0.7988, 0.9592], ["O", 0.8238, 0.6456, 0.9626], ["O", 0.2237, 0.0316, 0.9039], ["O", 0.2759, 0.9781, 0.7186], ["Y", 0.4836, 0.2645, 0.8018], ["O", 0.9816, 0.8907, 0.718], ["Y", 0.6868, 0.1802, 0.9341], ["Y", 0.0126, 0.7223, 0.7421], ["O", 0.8472, 0.47, 0.8333], ["O", 0.9748, 0.5007, 0.961], ["Y", 0.51, 0.9776, 0.7554], ["O", 0.2434, 0.9886, 0.8462], ["O", 0.425, 0.3297, 0.9026], ["O", 0.1547, 0.6589, 0.7181], ["O", 0.5099, 0.5533, 0.9611], ["O", 0.1007, 0.6418, 0.9086], ["O", 0.3169, 0.6744, 0.6581], ["Y", 0.2701, 0.6581, 0.8733], ["O", 0.9933, 0.0134, 0.6562], ["O", 0.3264, 0.1783, 0.6555], ["Y", 0.9808, 0.1768, 0.6872], ["O", 0.3532, 0.2874, 0.8381], ["Y", 0.7864, 0.6184, 0.811], ["Y", 0.6704, 0.1215, 0.6842], ["O", 0.6714, 0.9448, 0.7781], ["Y", 0.3146, 0.8448, 0.6886], ["Y", 0.5238, 0.7487, 0.9361], ["Y", 0.2523, 0.8738, 0.8088], ["Y", 0.4098, 0.4635, 0.8667], ["Y", 0.0577, 0.5011, 0.8096], ["O", 0.7997, 0.7203, 0.769], ["O", 0.1171, 0.8751, 0.7762], ["Y", 0.3383, 0.3505, 0.6805], ["O", 0.0367, 0.1254, 0.8427], ["O", 0.9062, 0.7472, 0.8538], ["Y", 0.8254, 0.8271, 0.6792], ["O", 0.6927, 0.0745, 0.8493], ["O", 0.6633, 0.4264, 0.7795], ["Y", 0.175, 0.0686, 0.7504], ["O", 0.0196, 0.1448, 0.9071], ["O", 0.5016, 0.5241, 0.657], ["O", 0.9642, 0.5547, 0.7744], ["O", 0.3237, 0.6731, 0.9605], ["Y", 0.8213, 0.3701, 0.7457], ["O", 0.3154, 0.2516, 0.7749], ["O", 0.5917, 0.2543, 0.8433], ["Y", 0.5415, 0.7467, 0.8068], ["Y", 0.3151, 0.9355, 0.9332], ["Y", 0.038, 0.2854, 0.8715], ["Y", 0.1537, 0.4964, 0.9395], ["Y", 0.1846, 0.2823, 0.8049], ["O", 0.4313, 0.0578, 0.7891], ["Y", 0.0596, 0.9688, 0.8694], ["O", 0.6706, 0.7172, 0.7142], ["O", 0.459, 0.8239, 0.719], ["O", 0.1617, 0.3434, 0.6573], ["Y", 0.6147, 0.4868, 0.9317], ["O", 0.8244, 0.5681, 0.9112], ["O", 0.1716, 0.1842, 0.7085], ["Ti", 0.7644, 0.276, 0.8476], ["O", 0.1391, 0.6782, 0.8415], ["O", 0.2147, 0.4552, 0.8413], ["O", 0.0016, 0.5179, 0.6529], ["O", 0.4852, 0.7877, 0.8537], ["Y", 0.2215, 0.2011, 0.9324], ["O", 0.4026, 0.8201, 0.9048], ["O", 0.8433, 0.153, 0.956], ["Y", 0.944, 0.5897, 0.8728], ["O", 0.721, 0.8639, 0.9594], ["O", 0.5586, 0.6248, 0.9015], ["Y", 0.1352, 0.5062, 0.6845]]}, "structure_after_r2scan": {"lattice_angstrom": [[9.567, 5.524, 0.0], [-9.567, 5.524, 0.0], [0.0, 0.0, 45.609]], "sites_fractional": [["Ga", 0.9992, 0.502, 0.6129], ["Ga", 0.1637, 0.8336, 0.616], ["Ga", 0.9971, 0.0032, 0.6147], ["Ga", 0.164, 0.3353, 0.6156], ["Ga", 0.329, 0.6683, 0.6166], ["Ga", 0.3329, 0.1687, 0.6152], ["Ga", 0.502, 0.506, 0.6164], ["Ga", 0.6647, 0.8353, 0.6143], ["Ga", 0.4956, 0.997, 0.6175], ["Ga", 0.6602, 0.3251, 0.6165], ["Ga", 0.8311, 0.6668, 0.6137], ["Ga", 0.8318, 0.1673, 0.6143], ["N", 0.1664, 0.6702, 0.6007], ["N", 0.3324, 0.0011, 0.6019], ["N", 0.1651, 0.1692, 0.6014], ["N", 0.3318, 0.5023, 0.6022], ["N", 0.4956, 0.8325, 0.6017], ["N", 0.5002, 0.3367, 0.6022], ["N", 0.6656, 0.6685, 0.6006], ["N", 0.8318, 0.0009, 0.6004], ["N", 0.6614, 0.162, 0.6014], ["N", 0.8271, 0.4959, 0.6014], ["N", 0.9987, 0.8359, 0.6013], ["N", 0.9995, 0.3345, 0.6006], ["Ga", 0.1676, 0.6679, 0.5583], ["Ga", 0.3338, 0.0001, 0.559], ["Ga", 0.1666, 0.1672, 0.5585], ["Ga", 0.3333, 0.5007, 0.559], ["Ga", 0.499, 0.8335, 0.5588], ["Ga", 0.5005, 0.3343, 0.559], ["Ga", 0.6661, 0.6667, 0.5582], ["Ga", 0.8332, 1.0, 0.558], ["Ga", 0.6653, 0.1657, 0.5587], ["Ga", 0.8317, 0.4989, 0.5584], ["Ga", 0.0004, 0.834, 0.5584], ["Ga", 0.0003, 0.3332, 0.5581], ["N", 0.0, 0.5, 0.5442], ["N", 0.1667, 0.8333, 0.5442], ["N", 0.0, 0.0, 0.5442], ["N", 0.1667, 0.3333, 0.5442], ["N", 0.3333, 0.6667, 0.5442], ["N", 0.3333, 0.1667, 0.5442], ["N", 0.5, 0.5, 0.5442], ["N", 0.6667, 0.8333, 0.5442], ["N", 0.5, 0.0, 0.5442], ["N", 0.6667, 0.3333, 0.5442], ["N", 0.8333, 0.6667, 0.5442], ["N", 0.8333, 0.1667, 0.5442], ["Ga", 0.0, 0.5, 0.5013], ["Ga", 0.1667, 0.8333, 0.5013], ["Ga", 0.0, 0.0, 0.5013], ["Ga", 0.1667, 0.3333, 0.5013], ["Ga", 0.3333, 0.6667, 0.5013], ["Ga", 0.3333, 0.1667, 0.5013], ["Ga", 0.5, 0.5, 0.5013], ["Ga", 0.6667, 0.8333, 0.5013], ["Ga", 0.5, 0.0, 0.5013], ["Ga", 0.6667, 0.3333, 0.5013], ["Ga", 0.8333, 0.6667, 0.5013], ["Ga", 0.8333, 0.1667, 0.5013], ["N", 0.1667, 0.6667, 0.4873], ["N", 0.3333, 1.0, 0.4873], ["N", 0.1667, 0.1667, 0.4873], ["N", 0.3333, 0.5, 0.4873], ["N", 0.5, 0.8333, 0.4873], ["N", 0.5, 0.3333, 0.4873], ["N", 0.6667, 0.6667, 0.4873], ["N", 0.8333, 1.0, 0.4873], ["N", 0.6667, 0.1667, 0.4873], ["N", 0.8333, 0.5, 0.4873], ["N", 0.0, 0.8333, 0.4873], ["N", 1.0, 0.3333, 0.4873], ["Ga", 0.1667, 0.6667, 0.4443], ["Ga", 0.3333, 1.0, 0.4443], ["Ga", 0.1667, 0.1667, 0.4443], ["Ga", 0.3333, 0.5, 0.4443], ["Ga", 0.5, 0.8333, 0.4443], ["Ga", 0.5, 0.3333, 0.4443], ["Ga", 0.6667, 0.6667, 0.4443], ["Ga", 0.8333, 1.0, 0.4443], ["Ga", 0.6667, 0.1667, 0.4443], ["Ga", 0.8333, 0.5, 0.4443], ["Ga", 0.0, 0.8333, 0.4443], ["Ga", 1.0, 0.3333, 0.4443], ["N", 0.0, 0.5, 0.4303], ["N", 0.1667, 0.8333, 0.4303], ["N", 0.0, 0.0, 0.4303], ["N", 0.1667, 0.3333, 0.4303], ["N", 0.3333, 0.6667, 0.4303], ["N", 0.3333, 0.1667, 0.4303], ["N", 0.5, 0.5, 0.4303], ["N", 0.6667, 0.8333, 0.4303], ["N", 0.5, 0.0, 0.4303], ["N", 0.6667, 0.3333, 0.4303], ["N", 0.8333, 0.6667, 0.4303], ["N", 0.8333, 0.1667, 0.4303], ["Ga", 0.0, 0.5, 0.3874], ["Ga", 0.1667, 0.8333, 0.3874], ["Ga", 0.0, 0.0, 0.3874], ["Ga", 0.1667, 0.3333, 0.3874], ["Ga", 0.3333, 0.6667, 0.3874], ["Ga", 0.3333, 0.1667, 0.3874], ["Ga", 0.5, 0.5, 0.3874], ["Ga", 0.6667, 0.8333, 0.3874], ["Ga", 0.5, 0.0, 0.3874], ["Ga", 0.6667, 0.3333, 0.3874], ["Ga", 0.8333, 0.6667, 0.3874], ["Ga", 0.8333, 0.1667, 0.3874], ["N", 0.1667, 0.6667, 0.3734], ["N", 0.3333, 1.0, 0.3734], ["N", 0.1667, 0.1667, 0.3734], ["N", 0.3333, 0.5, 0.3734], ["N", 0.5, 0.8333, 0.3734], ["N", 0.5, 0.3333, 0.3734], ["N", 0.6667, 0.6667, 0.3734], ["N", 0.8333, 1.0, 0.3734], ["N", 0.6667, 0.1667, 0.3734], ["N", 0.8333, 0.5, 0.3734], ["N", 0.0, 0.8333, 0.3734], ["N", 1.0, 0.3333, 0.3734], ["H", 0.3333, 1.0, 0.351], ["H", 0.1667, 0.1667, 0.351], ["H", 0.3333, 0.5, 0.351], ["H", 0.5, 0.8333, 0.351], ["H", 0.6667, 0.6667, 0.351], ["H", 0.6667, 0.1667, 0.351], ["H", 0.8333, 0.5, 0.351], ["H", 0.0, 0.8333, 0.351], ["H", 1.0, 0.3333, 0.351], ["Ga", 0.9949, 0.4981, 0.0024], ["Ga", 0.1613, 0.8287, 0.0001], ["Ga", 0.0053, 0.0029, 0.9997], ["Ga", 0.1719, 0.3329, 0.001], ["Ga", 0.3339, 0.6674, 0.0008], ["Ga", 0.3368, 0.1609, 0.999], ["Ga", 0.5002, 0.5073, 0.9999], ["Ga", 0.6801, 0.8389, 0.9997], ["Ga", 0.5045, 0.9986, 0.9986], ["Ga", 0.6655, 0.3343, 0.9982], ["Ga", 0.8317, 0.666, 0.0023], ["Ga", 0.8392, 0.1655, 0.9972], ["N", 0.1649, 0.665, 0.0144], ["N", 0.3344, 0.9927, 0.0135], ["N", 0.1722, 0.1659, 0.0141], ["N", 0.3338, 0.5021, 0.015], ["N", 0.5068, 0.8334, 0.0129], ["N", 0.4996, 0.3353, 0.0126], ["N", 0.6688, 0.6699, 0.015], ["N", 0.8411, 0.0051, 0.0142], ["N", 0.671, 0.1683, 0.0121], ["N", 0.8295, 0.4971, 0.0151], ["N", 0.9999, 0.8347, 0.0143], ["N", 0.0014, 0.3326, 0.0132], ["Ga", 0.1668, 0.6669, 0.0572], ["Ga", 0.3337, 0.999, 0.0565], ["Ga", 0.1676, 0.1664, 0.0568], ["Ga", 0.3336, 0.5003, 0.0572], ["Ga", 0.5014, 0.8338, 0.0563], ["Ga", 0.5, 0.3338, 0.056], ["Ga", 0.6665, 0.6673, 0.0573], ["Ga", 0.8345, 0.0011, 0.0568], ["Ga", 0.6677, 0.1672, 0.0557], ["Ga", 0.832, 0.499, 0.0574], ["Ga", 0.0002, 0.8341, 0.0571], ["Ga", 0.9997, 0.3323, 0.0566], ["N", 0.0, 0.5, 0.071], ["N", 0.1667, 0.8333, 0.071], ["N", 0.0, 0.0, 0.071], ["N", 0.1667, 0.3333, 0.071], ["N", 0.3333, 0.6667, 0.071], ["N", 0.3333, 0.1667, 0.071], ["N", 0.5, 0.5, 0.071], ["N", 0.6667, 0.8333, 0.071], ["N", 0.5, 0.0, 0.071], ["N", 0.6667, 0.3333, 0.071], ["N", 0.8333, 0.6667, 0.071], ["N", 0.8333, 0.1667, 0.071], ["Ga", 0.0, 0.5, 0.1139], ["Ga", 0.1667, 0.8333, 0.1139], ["Ga", 0.0, 0.0, 0.1139], ["Ga", 0.1667, 0.3333, 0.1139], ["Ga", 0.3333, 0.6667, 0.1139], ["Ga", 0.3333, 0.1667, 0.1139], ["Ga", 0.5, 0.5, 0.1139], ["Ga", 0.6667, 0.8333, 0.1139], ["Ga", 0.5, 0.0, 0.1139], ["Ga", 0.6667, 0.3333, 0.1139], ["Ga", 0.8333, 0.6667, 0.1139], ["Ga", 0.8333, 0.1667, 0.1139], ["N", 0.1667, 0.6667, 0.1279], ["N", 0.3333, 1.0, 0.1279], ["N", 0.1667, 0.1667, 0.1279], ["N", 0.3333, 0.5, 0.1279], ["N", 0.5, 0.8333, 0.1279], ["N", 0.5, 0.3333, 0.1279], ["N", 0.6667, 0.6667, 0.1279], ["N", 0.8333, 1.0, 0.1279], ["N", 0.6667, 0.1667, 0.1279], ["N", 0.8333, 0.5, 0.1279], ["N", 0.0, 0.8333, 0.1279], ["N", 1.0, 0.3333, 0.1279], ["Ga", 0.1667, 0.6667, 0.1708], ["Ga", 0.3333, 1.0, 0.1708], ["Ga", 0.1667, 0.1667, 0.1708], ["Ga", 0.3333, 0.5, 0.1708], ["Ga", 0.5, 0.8333, 0.1708], ["Ga", 0.5, 0.3333, 0.1708], ["Ga", 0.6667, 0.6667, 0.1708], ["Ga", 0.8333, 1.0, 0.1708], ["Ga", 0.6667, 0.1667, 0.1708], ["Ga", 0.8333, 0.5, 0.1708], ["Ga", 0.0, 0.8333, 0.1708], ["Ga", 1.0, 0.3333, 0.1708], ["N", 0.0, 0.5, 0.1849], ["N", 0.1667, 0.8333, 0.1849], ["N", 0.0, 0.0, 0.1849], ["N", 0.1667, 0.3333, 0.1849], ["N", 0.3333, 0.6667, 0.1849], ["N", 0.3333, 0.1667, 0.1849], ["N", 0.5, 0.5, 0.1849], ["N", 0.6667, 0.8333, 0.1849], ["N", 0.5, 0.0, 0.1849], ["N", 0.6667, 0.3333, 0.1849], ["N", 0.8333, 0.6667, 0.1849], ["N", 0.8333, 0.1667, 0.1849], ["Ga", 0.0, 0.5, 0.2278], ["Ga", 0.1667, 0.8333, 0.2278], ["Ga", 0.0, 0.0, 0.2278], ["Ga", 0.1667, 0.3333, 0.2278], ["Ga", 0.3333, 0.6667, 0.2278], ["Ga", 0.3333, 0.1667, 0.2278], ["Ga", 0.5, 0.5, 0.2278], ["Ga", 0.6667, 0.8333, 0.2278], ["Ga", 0.5, 0.0, 0.2278], ["Ga", 0.6667, 0.3333, 0.2278], ["Ga", 0.8333, 0.6667, 0.2278], ["Ga", 0.8333, 0.1667, 0.2278], ["N", 0.1667, 0.6667, 0.2418], ["N", 0.3333, 1.0, 0.2418], ["N", 0.1667, 0.1667, 0.2418], ["N", 0.3333, 0.5, 0.2418], ["N", 0.5, 0.8333, 0.2418], ["N", 0.5, 0.3333, 0.2418], ["N", 0.6667, 0.6667, 0.2418], ["N", 0.8333, 1.0, 0.2418], ["N", 0.6667, 0.1667, 0.2418], ["N", 0.8333, 0.5, 0.2418], ["N", 0.0, 0.8333, 0.2418], ["N", 1.0, 0.3333, 0.2418], ["H", 0.3333, 1.0, 0.2642], ["H", 0.1667, 0.1667, 0.2642], ["H", 0.3333, 0.5, 0.2642], ["H", 0.5, 0.8333, 0.2642], ["H", 0.6667, 0.6667, 0.2642], ["H", 0.6667, 0.1667, 0.2642], ["H", 0.8333, 0.5, 0.2642], ["H", 0.0, 0.8333, 0.2642], ["H", 1.0, 0.3333, 0.2642], ["O", 0.8288, 0.6632, 0.6543], ["O", 0.5138, 0.996, 0.9578], ["Y", 0.5023, 0.6987, 0.6845], ["Y", 0.4046, 0.1599, 0.8717], ["Y", 0.8248, 0.4893, 0.6754], ["O", 0.3284, 0.5116, 0.7086], ["Y", 0.6255, 0.5534, 0.7464], ["O", 0.0164, 0.0203, 0.9588], ["Y", 0.8461, 0.0553, 0.8121], ["Ti", 0.8802, 0.9916, 0.9329], ["Y", 0.7218, 0.7632, 0.8707], ["Y", 0.1657, 0.0113, 0.6809], ["O", 0.2263, 0.4602, 0.8974], ["O", 0.4851, 0.6003, 0.7711], ["O", 0.5957, 0.5816, 0.8373], ["O", 0.3612, 0.7686, 0.7859], ["O", 0.8004, 0.5271, 0.7217], ["Y", 0.8136, 0.9104, 0.7465], ["O", 0.7558, 0.8499, 0.8269], ["O", 0.7965, 0.0135, 0.7072], ["O", 0.1856, 0.3397, 0.961], ["O", 0.328, 0.1236, 0.9597], ["O", 0.642, 0.1712, 0.7314], ["O", 0.861, 0.3305, 0.8829], ["Y", 0.3056, 0.605, 0.7506], ["O", 0.5311, 0.0859, 0.8969], ["O", 0.9269, 0.3449, 0.7059], ["O", 0.9161, 0.2789, 0.8246], ["O", 0.8379, 0.1702, 0.654], ["O", 0.1652, 0.8446, 0.6563], ["O", 0.8882, 0.8738, 0.9057], ["O", 0.656, 0.3303, 0.9572], ["O", 0.9947, 0.0816, 0.7754], ["O", 0.4911, 0.9855, 0.6586], ["Ti", 0.5672, 0.9503, 0.8789], ["O", 0.6886, 0.9417, 0.9036], ["O", 0.6628, 0.3038, 0.6575], ["Ti", 0.9645, 0.6424, 0.9413], ["O", 0.1552, 0.4313, 0.7777], ["O", 0.6653, 0.8338, 0.6544], ["O", 0.1252, 0.7994, 0.9592], ["O", 0.8258, 0.6455, 0.9622], ["O", 0.2241, 0.0305, 0.9035], ["O", 0.2781, 0.9799, 0.7181], ["Y", 0.4838, 0.2637, 0.8019], ["O", 0.9821, 0.8897, 0.7181], ["Y", 0.685, 0.1765, 0.9344], ["Y", 0.0106, 0.721, 0.7423], ["O", 0.8472, 0.468, 0.8334], ["O", 0.9782, 0.5022, 0.9608], ["Y", 0.5106, 0.9769, 0.7553], ["O", 0.2452, 0.9873, 0.846], ["O", 0.4256, 0.3281, 0.9025], ["O", 0.1524, 0.658, 0.7178], ["O", 0.5118, 0.5519, 0.9608], ["O", 0.1034, 0.6444, 0.9085], ["O", 0.3171, 0.6736, 0.6581], ["Y", 0.2708, 0.658, 0.8731], ["O", 0.9921, 0.011, 0.6562], ["O", 0.3252, 0.1788, 0.6553], ["Y", 0.9797, 0.1753, 0.6872], ["O", 0.3528, 0.2854, 0.8383], ["Y", 0.789, 0.6179, 0.8107], ["Y", 0.6715, 0.1249, 0.6841], ["O", 0.6726, 0.9446, 0.778], ["Y", 0.3146, 0.8442, 0.6885], ["Y", 0.524, 0.7457, 0.9359], ["Y", 0.2538, 0.8735, 0.8085], ["Y", 0.4112, 0.4628, 0.8666], ["Y", 0.0567, 0.4989, 0.8094], ["O", 0.801, 0.7195, 0.7687], ["O", 0.1195, 0.875, 0.7759], ["Y", 0.3391, 0.3497, 0.6809], ["O", 0.0375, 0.1249, 0.8424], ["O", 0.9079, 0.7467, 0.8535], ["Y", 0.8253, 0.8245, 0.6795], ["O", 0.6939, 0.0723, 0.8496], ["O", 0.6632, 0.4249, 0.7791], ["Y", 0.1762, 0.0684, 0.7501], ["O", 0.0201, 0.1462, 0.9072], ["O", 0.499, 0.5227, 0.6569], ["O", 0.9625, 0.5546, 0.7747], ["O", 0.3236, 0.6707, 0.9601], ["Y", 0.8182, 0.3699, 0.7458], ["O", 0.3162, 0.251, 0.7749], ["O", 0.5923, 0.2519, 0.8432], ["Y", 0.5422, 0.7471, 0.8067], ["Y", 0.3153, 0.9335, 0.9328], ["Y", 0.0386, 0.2845, 0.8713], ["Y", 0.1538, 0.4935, 0.9392], ["Y", 0.1856, 0.2828, 0.8046], ["O", 0.4322, 0.0577, 0.789], ["Y", 0.0612, 0.968, 0.8689], ["O", 0.6701, 0.7164, 0.7143], ["O", 0.4565, 0.8209, 0.7195], ["O", 0.1618, 0.3421, 0.6574], ["Y", 0.6165, 0.4855, 0.9314], ["O", 0.8261, 0.5691, 0.9109], ["O", 0.171, 0.1831, 0.7085], ["Ti", 0.7655, 0.275, 0.8476], ["O", 0.1393, 0.6761, 0.8411], ["O", 0.2147, 0.4538, 0.8409], ["O", 0.0032, 0.5158, 0.6527], ["O", 0.4869, 0.7855, 0.8538], ["Y", 0.2216, 0.1988, 0.9323], ["O", 0.4042, 0.819, 0.9047], ["O", 0.8435, 0.1537, 0.9561], ["Y", 0.945, 0.5889, 0.8727], ["O", 0.7205, 0.8635, 0.9592], ["O", 0.5603, 0.6233, 0.9012], ["Y", 0.136, 0.5054, 0.6846]]}, "definitions": "The barrier for holes is the channel's valence edge less the insulator's, and that for electrons is the insulator's conduction edge less the channel's. By our own rule, the glass's valence edge passes over one filled level for every 20 anions, which in oxides usually puts it 0.2 to 0.7 eV under the highest, and with nitrogen can put it further. Its conduction edge passes over up to as many empty levels that are spread over fewer than ten atoms.", "run_times": ["r²SCAN and HSE06 on the channel's crystal (4 atoms): 11 s on 16 vCPUs (Intel Xeon).", "melt, quench and vibrations of the glass with PET-MAD, 6 runs (102 atoms): 833 to 969 s each on 4 vCPUs (Intel Xeon).", "r²SCAN relaxation of the glass in the DFT code, 6 runs (102 atoms): 126 to 508 s each on 16 vCPUs (AMD EPYC, Intel Xeon).", "levels of the glass in the DFT code, once with HSE06 and twice with dielectric-dependent PBE0, 6 runs (102 atoms): 222 to 388 s each on 16 vCPUs (AMD EPYC, Intel Xeon).", "melt and quench of the insulator on the channel with PET-MAD, 10 runs (279 atoms): 524 to 1,206 s each on 16 vCPUs (AMD EPYC, Intel Xeon).", "r²SCAN relaxation of the stack in the DFT code, 10 runs (369 atoms): 256 to 1,077 s each on 16 vCPUs (AMD EPYC, Intel Xeon)."]}